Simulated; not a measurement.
{"formula": "BaZnF6", "space_group": "R-3m", "property": "electric field gradients and quadrupole couplings", "method": {"name": "r²SCAN", "program": "dft", "known_error": "In our tests on 74 crystals, none a known magnet or with a U, 83 quadrupole couplings lay typically 10% from the measured ones, but small ones can be far off, and in four salts with nearly degenerate d orbitals Fe's Mössbauer splittings were mostly 1.6 to 3 times too large."}, "notes": ["The gradients are for atoms at rest. Vzz is the tensor's principal value of largest size. A coupling is the size of eQVzz/h, for the isotope's tabulated quadrupole moment Q (Stone, IAEA, INDC(NDS)-0833, 2021).", "The remaining notes are on the crystal's structure and ground state.", "r²SCAN can choose the wrong magnetic order, or give one to a crystal that really has none."], "caution": "The crystal's structure or ground state is in some doubt; see the notes after the results.", "structure": {"cell": {"a": 7.42, "c": 7.068}, "sites": [["Ba", "3a", 0, 0, 0], ["Zn", "3b", 0, 0, 0.5], ["F", "18h", 0.1158, 0.8842, 0.661]], "relaxed_in": "r²SCAN", "starting_structure": "a calculated one from the Alexandria database"}, "values": {"sites": {"Ba": {"Vzz_1e21_V_per_m2": -1.82, "asymmetry": 0.0, "isotope": "137Ba", "quadrupole_coupling_size_MHz": 10.4, "highest_NQR_line_MHz": 5.2}, "Zn": {"Vzz_1e21_V_per_m2": -0.47, "asymmetry": 0.0, "Vzz_axis": "along c", "isotope": "67Zn", "quadrupole_coupling_size_MHz": 1.39, "highest_NQR_line_MHz": 0.417}, "F": {"Vzz_1e21_V_per_m2": 21.2, "asymmetry": 0.18}}}, "ground_state": {"method": "r²SCAN", "program": "dft", "energy_above_hull_meV_per_atom": 75, "magnetic_order": "antiferromagnetic"}, "notes_on_the_results": {"notes": ["The gradients are those of the magnetic state, whose order, uneven filling of the orbitals or slight distortion can give a site a gradient or an asymmetry that the structure's symmetry forbids. Where it makes a site's atoms differ, the largest is given. Vzz runs from −1.82 to −1.73 at Ba. An NQR line leaves out the hyperfine field of that order, which would split it.", "The remaining notes are on the crystal's structure and ground state.", "In r²SCAN, a gap as narrow as this crystal's is often half the real one, or less."]}, "run_times": {"this_property": ["r²SCAN single point with electric field gradients (32 atoms, 108 k-points, spin-polarised): 21 s on 16 vCPUs (AMD EPYC)."]}}